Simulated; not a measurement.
{"formula": "Mg2Ni3O8", "space_group": "C2/m", "property": "Bader charges", "method": {"name": "r²SCAN+U (U = 2.4 eV on Ni), with Bader's analysis of the density", "program": "our DFT code", "known_error": "In our tests on over 100 crystals, our DFT code's and VASP's mean charges of an element differed by 0.01 e in the median, and by about 0.3 e at most, in perchlorates, where our DFT code's match a calculation with all the electrons."}, "notes": ["Sites are numbered by element in the order of the structure's list, and are given only where an element's atoms differ by 0.05 e or more.", "A Bader charge is not an oxidation state: in a salt it's usually smaller, and in an alloy it also counts how the atoms share the space.", "Our own script averages the atoms' charges, and gives any maximum of the density on a bond between two like atoms of a non-metal or metalloid to those atoms.", "The remaining notes are on the crystal's structure and ground state.", "In a compound of low-spin Fe, Co or Ni without moments, the gap in r²SCAN+U can be too wide as well as too narrow."], "caution": "The crystal's structure or ground state is in some doubt; see the notes after the results.", "structure": {"cell": {"a": 9.949, "b": 5.584, "c": 4.742, "beta": 108.07}, "sites": [["Mg", "4i", 0.2804, 0, 0.8562], ["Ni", "2a", 0, 0, 0], ["Ni", "4h", 0, 0.2544, 0.5], ["O", "4i", 0.103, 0, 0.402], ["O", "4i", 0.3918, 0, 0.564], ["O", "8j", 0.1122, 0.2263, 0.8911]], "relaxed_in": "r²SCAN+U (U = 2.4 eV on Ni)", "starting_structure": "a calculated one from the Alexandria database"}, "values": {"mean_charges_e": {"Mg": 1.77, "Ni": 1.56, "O": -1.03}, "charges_of_unlike_sites_e": {"O1": -0.93, "O2": -0.98, "O3": -1.1}, "mean_basin_volumes_Å3": {"Mg": 5.0, "Ni": 6.5, "O": 12.0}}, "ground_state": {"method": "r²SCAN+U", "program": "our DFT code", "energy_above_hull_meV_per_atom": 74, "magnetic_order": "none"}, "notes_on_the_results": {"notes": ["The remaining notes are on the crystal's structure and ground state.", "Learned potentials relaxed some other structures of this formula and put them higher, and DFT didn't calculate them, so one may still be lower."]}, "run_times": {"this_property": ["Our DFT code, r²SCAN+U single point with Bader charges (13 atoms, 320 k-points): 43 s on 4 vCPUs (AMD EPYC)."]}}